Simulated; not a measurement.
{"formula": "NaTl2YF6", "space_group": "C2/m", "property": "Bader charges", "method": {"name": "r²SCAN, with Bader's analysis of the density", "program": "our DFT code", "known_error": "In our tests on over 100 crystals, our DFT code's and VASP's mean charges of an element differed by 0.01 e in the median, and by about 0.3 e at most, in perchlorates, where our DFT code's match a calculation with all the electrons."}, "notes": ["A Bader charge is not an oxidation state: in a salt it's usually smaller, and in an alloy it also counts how the atoms share the space.", "Our own script averages the atoms' charges, and gives any maximum of the density on a bond between two like atoms of a non-metal or metalloid to those atoms.", "The values leave out spin–orbit coupling.", "The remaining notes are on the crystal's structure and ground state.", "The gap of a halide in r²SCAN is typically 25 to 35% too narrow, by our tests.", "With spin–orbit coupling a gap in r²SCAN is usually too narrow, so it needn't be nearer the real one than the gap without."], "structure": {"cell": {"a": 10.776, "b": 6.21, "c": 6.275, "beta": 125.51}, "sites": [["Na", "2a", 0, 0, 0], ["Tl", "4i", 0.2504, 0, 0.7584], ["Y", "2d", 0, 0.5, 0.5], ["F", "4i", 0.2563, 0, 0.315], ["F", "8j", 0.034, 0.2548, 0.7762]], "relaxed_in": "r²SCAN", "starting_structure": "a calculated one from the Alexandria database"}, "values": {"mean_charges_e": {"Na": 0.91, "Tl": 0.87, "Y": 2.36, "F": -0.83}, "mean_basin_volumes_Å3": {"Na": 7.8, "Tl": 28.4, "Y": 12.0, "F": 15.7}}, "ground_state": {"method": "r²SCAN", "program": "our DFT code", "energy_above_hull_meV_per_atom": 37, "magnetic_order": "none"}, "notes_on_the_results": {"notes": ["The remaining notes are on the crystal's structure and ground state.", "The crystal's relaxation began in space group P2_1/c with 20 atoms in the primitive cell, and ended within 0.03 Å of the higher symmetry of space group C2/m."]}, "run_times": {"this_property": ["Our DFT code, r²SCAN single point with Bader charges (10 atoms, 6×6×6 k-mesh): 20 s on 4 vCPUs (Intel Xeon)."]}}